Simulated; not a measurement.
{"formula": "RbCdMnCl5", "space_group": "C2/c", "property": "electric field gradients and quadrupole couplings", "method": {"name": "r²SCAN+U+rVV10 (U = 1.7 eV on Mn)", "program": "dft", "known_error": "In our tests on 74 crystals, none a known magnet or with a U, 83 quadrupole couplings lay typically 10% from the measured ones, but small ones can be far off, and in four salts with nearly degenerate d orbitals Fe's Mössbauer splittings were mostly 1.6 to 3 times too large."}, "notes": ["The gradients are for atoms at rest. Vzz is the tensor's principal value of largest size. A coupling is the size of eQVzz/h, for the isotope's tabulated quadrupole moment Q (Stone, IAEA, INDC(NDS)-0833, 2021). A site's number counts its element's sites in the structure's order.", "The gradients are those of the magnetic state, whose order, uneven filling of the orbitals or slight distortion can give a site a gradient or an asymmetry that the structure's symmetry forbids. Where it makes a site's atoms differ, the largest is given. An NQR line leaves out the hyperfine field of that order, which would split it.", "The remaining notes are on the crystal's structure and ground state.", "In our tests on five chlorides and bromides, the gap in r²SCAN with a U was up to 1.5 eV too narrow.", "r²SCAN+U+rVV10 can choose the wrong magnetic order, or give one to a crystal that really has none."], "caution": "Some of these results are doubtful; see the notes after them.", "values": {"sites": {"Rb": {"Vzz_1e21_V_per_m2": 4.05, "asymmetry": 0.34, "isotope": "87Rb", "quadrupole_coupling_size_MHz": 13.1, "highest_NQR_line_MHz": 6.66}, "Cd": {"Vzz_1e21_V_per_m2": -8.5, "asymmetry": 0.36}, "Mn": {"Vzz_1e21_V_per_m2": 1.77, "asymmetry": 0.9, "isotope": "55Mn", "quadrupole_coupling_size_MHz": 14.2, "highest_NQR_line_MHz": 3.81}, "Cl1": {"Vzz_1e21_V_per_m2": 12.1, "asymmetry": 0.52, "Vzz_axis": "along c", "isotope": "35Cl", "quadrupole_coupling_size_MHz": 23.9, "highest_NQR_line_MHz": 12.5}, "Cl2": {"Vzz_1e21_V_per_m2": 8.0, "asymmetry": 0.51, "Vzz_axis": "at 28° to its shortest bond (to Mn)", "isotope": "35Cl", "quadrupole_coupling_size_MHz": 15.8, "highest_NQR_line_MHz": 8.24}, "Cl3": {"Vzz_1e21_V_per_m2": 8.3, "asymmetry": 0.38, "Vzz_axis": "at 20° to its shortest bond (to Mn)", "isotope": "35Cl", "quadrupole_coupling_size_MHz": 16.4, "highest_NQR_line_MHz": 8.39}}}, "structure": {"cell": {"a": 8.716, "b": 11.975, "c": 9.292, "beta": 111.07}, "sites": [["Rb", "4e", 0, 0.3485, 0.25], ["Cd", "4a", 0, 0, 0], ["Mn", "4e", 0, 0.6856, 0.25], ["Cl", "4e", 0, 0.0794, 0.25], ["Cl", "8f", 0.1154, 0.2022, 0.606], ["Cl", "8f", 0.1864, 0.4281, 0.9466]], "relaxed_in": "r²SCAN+U+rVV10 (U = 1.7 eV on Mn)", "starting_structure": "a calculated one from the Alexandria database"}, "ground_state": {"method": "r²SCAN+U+rVV10", "program": "dft", "energy_above_hull_meV_per_atom": 52, "magnetic_order": "antiferromagnetic"}, "notes_on_the_results": {"notes": ["By Löwdin's projections, Cl1's p orbital along the axis of Vzz holds 1.79 electrons, and the two across it 1.95 each on average; Cl2's p orbital along the axis of Vzz holds 1.83 electrons, and the two across it 1.93 each on average; Cl3's p orbital along the axis of Vzz holds 1.82 electrons, and the two across it 1.94 each on average. These counts move charge from anions to cations, so they compare only between sites with like neighbours, and to about 0.03 electron. In our tests an imbalance of under 0.2 electron followed the gradient poorly.", "Where the asymmetry is near 1, Vzz's sign and axis say little."]}, "run_times": {"this_property": ["r²SCAN+U+rVV10 single point with electric field gradients (32 atoms, 48 k-points, spin-polarised): 38 s on 16 vCPUs (AMD EPYC).", "r²SCAN+U+rVV10 single point (32 atoms, 48 k-points, spin-polarised): 94 s on 16 vCPUs (Intel Xeon).", "Together these used 35 vCPU-minutes."]}}